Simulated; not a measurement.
{"material": "amorphous Sc₀.₈Al₀.₂O₁.₅ on GaN", "family": "amorphous insulators on GaN and silicon carbide", "design": {"channel": "GaN", "host": "Sc", "guest": "Al", "share": 0.2, "nitrogen": 0}, "what": "one cell of amorphous Sc₀.₈Al₀.₂O₁.₅", "formula": "Al9Sc35O66", "method": "Quenched from the melt with the learned potential PET-MAD, which also gave the vibrations, and relaxed with its cell in r²SCAN (our DFT code). The gap with vibrations is from one snapshot, so its difference from the gap at rest is noisy. A gap is at Γ. It passes over one filled level for every 20 anions, and up to as many empty ones that are spread over fewer than ten atoms. Our DFT code is version 0.2.0, and VASP is version 6.6.1, in our patched build r10. PET-MAD gives forces in two ways, as the gradient of its energy and by a quicker direct prediction, which needn't agree with it. This cell was quenched with the gradient, and the glasses in the method's own check against measurements with the direct forces. The optical permittivity is from r²SCAN in VASP.", "check_against_measurements": {"summary": "Barriers for holes were compared with 18 photoemission values from three groups, mostly of simple oxides on GaN. A change of insulator within one group's values was 0.63 eV off, against 1.03 eV for predicting no change, but among the metal oxides alone it was hardly better than predicting no change. Barriers for electrons failed the same check (1.6 eV off, no better than no change), and oxynitrides, the interface's own dipole and the other properties are unchecked.", "properties": {"barrier for holes": {"bar": "missed, with an error in a change of 0.63 eV, where 0.5 was allowed and predicting no change gives 1.03", "least_change_taken_as_resolved": "0.65 eV"}}, "failed": {"barrier for electrons": "an error in a change of 1.63 eV, against a bar of 0.50 and 1.60 for predicting no change"}}, "known_limit": "Against 12 measured cases on GaN and SiC, ten of this method's conduction edges were within about 0.8 eV, as often high as low. MgO's was about 3 eV too low, and that of an oxide of Al and Ti 1.5 eV too high. So a change in the barrier for electrons between insulators was no better than predicting none.", "caveats": ["By our own rule, a cell is partly crystallised if its cations' strongest Bragg peak is over half a perfect crystal's. Glassy ones have 0.15 to 0.4 of it, and some lie between.", "The hybrid's gaps of these glasses can miss those of real films by about 2 eV either way. Silica's is 9.9 eV against a measured 8.9 (Afanas'ev and Stesmans, 2000), and MgO's barriers on GaN are 2.3 eV for holes and 0.1 for electrons, against a measured 1.2 and 2.8 (Supardan and colleagues, 2019)."], "quench_ps": 14.4, "partly_crystallised": false, "density_g_cm3": 3.42, "optical_permittivity_zz": 3.78, "gap_ev": {"r2scan": 4.371, "hse06": 5.598, "dielectric_dependent_pbe0": 6.51, "dielectric_dependent_pbe0_with_vibrations": 6.082}, "cations": {"Al": {"anions_around": 4.222, "median_bond_angstrom": 1.778}, "Sc": {"anions_around": 5.857, "median_bond_angstrom": 2.104}}, "largest_force_left_ev_angstrom": 0.014, "structure_from_learned_potential": {"lattice_angstrom": [[11.188, 0.0, 0.0], [0.0, 11.188, 0.0], [0.0, 0.0, 11.188]], "sites_fractional": [["O", 0.2801, 0.4907, 0.3145], ["O", 0.9132, 0.7983, 0.3963], ["O", 0.6372, 0.3607, 0.0139], ["Sc", 0.4745, 0.2998, 0.0352], ["O", 0.072, 0.0175, 0.7787], ["Al", 0.803, 0.0397, 0.6169], ["O", 0.3548, 0.9387, 0.2945], ["O", 0.7815, 0.2096, 0.1739], ["O", 0.9066, 0.7141, 0.6725], ["Sc", 0.9143, 0.8538, 0.0212], ["O", 0.9429, 0.9633, 0.583], ["Al", 0.9952, 0.7329, 0.2698], ["O", 0.9968, 0.085, 0.3721], ["O", 0.0382, 0.7736, 0.9119], ["Sc", 0.9514, 0.467, 0.3628], ["O", 0.4608, 0.7349, 0.6754], ["Al", 0.3414, 0.2542, 0.7479], ["Sc", 0.8257, 0.1519, 0.3468], ["Sc", 0.757, 0.4857, 0.9596], ["Sc", 0.3388, 0.0944, 0.5407], ["Sc", 0.8548, 0.3171, 0.7201], ["O", 0.147, 0.7664, 0.4903], ["O", 0.6526, 0.606, 0.577], ["Sc", 0.6747, 0.3647, 0.1989], ["O", 0.0955, 0.378, 0.0559], ["O", 0.4527, 0.2315, 0.6341], ["O", 0.6689, 0.7949, 0.3861], ["O", 0.2786, 0.8902, 0.001], ["O", 0.7312, 0.8739, 0.033], ["O", 0.8721, 0.1412, 0.7159], ["O", 0.9942, 0.3057, 0.285], ["Sc", 0.2201, 0.2347, 0.0764], ["O", 0.5152, 0.2617, 0.2101], ["O", 0.8715, 0.7684, 0.1806], ["O", 0.6606, 0.4973, 0.8114], ["O", 0.334, 0.4008, 0.0914], ["Sc", 0.7152, 0.4481, 0.5027], ["Sc", 0.7893, 0.708, 0.5204], ["Sc", 0.4298, 0.3903, 0.3135], ["O", 0.5488, 0.009, 0.1563], ["Sc", 0.2728, 0.831, 0.1718], ["O", 0.3622, 0.6173, 0.8814], ["O", 0.1077, 0.8403, 0.2519], ["O", 0.2526, 0.1332, 0.7069], ["O", 0.5878, 0.6219, 0.001], ["Sc", 0.5843, 0.2288, 0.5008], ["O", 0.6871, 0.3186, 0.6378], ["Sc", 0.5625, 0.3604, 0.7577], ["Sc", 0.2365, 0.0058, 0.8508], ["O", 0.3888, 0.7031, 0.4383], ["O", 0.0537, 0.5881, 0.2709], ["O", 0.1331, 0.5649, 0.8321], ["O", 0.8213, 0.6635, 0.9478], ["Sc", 0.2916, 0.801, 0.5921], ["Al", 0.6869, 0.7378, 0.9788], ["O", 0.8302, 0.4452, 0.1328], ["Sc", 0.486, 0.8193, 0.3434], ["Sc", 0.9252, 0.3013, 0.1053], ["Al", 0.79, 0.8443, 0.2992], ["O", 0.9102, 0.27, 0.9267], ["O", 0.3749, 0.1377, 0.0534], ["O", 0.4221, 0.9391, 0.5558], ["Sc", 0.0604, 0.9175, 0.4268], ["Sc", 0.4781, 0.0024, 0.9892], ["O", 0.9145, 0.0306, 0.0512], ["Sc", 0.2079, 0.6043, 0.4433], ["O", 0.2776, 0.5938, 0.6109], ["O", 0.4422, 0.7475, 0.1867], ["O", 0.2419, 0.6557, 0.0928], ["Sc", 0.9585, 0.1009, 0.894], ["Sc", 0.2162, 0.7268, 0.9141], ["O", 0.0422, 0.2974, 0.7066], ["O", 0.4497, 0.4902, 0.7136], ["Al", 0.0543, 0.3615, 0.5646], ["O", 0.4465, 0.2712, 0.8627], ["O", 0.9068, 0.4633, 0.8291], ["O", 0.4164, 0.9839, 0.8199], ["Sc", 0.4711, 0.5858, 0.5535], ["Al", 0.7153, 0.9396, 0.8531], ["Sc", 0.4163, 0.1013, 0.2413], ["Al", 0.0997, 0.201, 0.3459], ["Sc", 0.0074, 0.8607, 0.7274], ["Sc", 0.4402, 0.5944, 0.1014], ["O", 0.2477, 0.3762, 0.7785], ["O", 0.0807, 0.4914, 0.4885], ["O", 0.6173, 0.8053, 0.8499], ["Sc", 0.9535, 0.6313, 0.8227], ["Sc", 0.7248, 0.0484, 0.1068], ["O", 0.7777, 0.9952, 0.2721], ["O", 0.139, 0.1518, 0.946], ["Sc", 0.5314, 0.6304, 0.8116], ["O", 0.1821, 0.0035, 0.5275], ["O", 0.4378, 0.171, 0.4085], ["O", 0.1358, 0.2454, 0.4949], ["O", 0.6419, 0.0573, 0.9318], ["Al", 0.2891, 0.5284, 0.7593], ["Sc", 0.5178, 0.9012, 0.7018], ["O", 0.5354, 0.4954, 0.2181], ["O", 0.8957, 0.3697, 0.5407], ["O", 0.2212, 0.183, 0.2475], ["Sc", 0.0791, 0.3824, 0.8662], ["O", 0.5214, 0.4237, 0.468], ["O", 0.2084, 0.8312, 0.7537], ["Sc", 0.0743, 0.1134, 0.6293], ["Sc", 0.1855, 0.5035, 0.1611], ["O", 0.8712, 0.9241, 0.8455], ["O", 0.7125, 0.3144, 0.3758], ["O", 0.7288, 0.1078, 0.4963], ["O", 0.6891, 0.9622, 0.6935], ["O", 0.8189, 0.5682, 0.4145]]}, "structure_after_r2scan": {"lattice_angstrom": [[11.099, 0.319, -0.092], [0.319, 11.481, -0.129], [-0.092, -0.129, 10.955]], "sites_fractional": [["O", 0.2715, 0.508, 0.3223], ["O", 0.9058, 0.8004, 0.4038], ["O", 0.6105, 0.3833, 0.9971], ["Sc", 0.45, 0.3175, 0.0313], ["O", 0.0799, 0.0198, 0.8013], ["Al", 0.8085, 0.0426, 0.6155], ["O", 0.3578, 0.9505, 0.2916], ["O", 0.7725, 0.2082, 0.1637], ["O", 0.9096, 0.7162, 0.6721], ["Sc", 0.9277, 0.8627, 0.022], ["O", 0.9534, 0.9662, 0.5883], ["Al", 0.9877, 0.7387, 0.2738], ["O", 0.9954, 0.0739, 0.3659], ["O", 0.0404, 0.7659, 0.9063], ["Sc", 0.937, 0.4645, 0.3289], ["O", 0.4521, 0.729, 0.6829], ["Al", 0.3549, 0.2393, 0.7499], ["Sc", 0.8225, 0.1549, 0.3422], ["Sc", 0.7784, 0.4783, 0.9626], ["Sc", 0.3482, 0.0862, 0.5255], ["Sc", 0.8553, 0.3208, 0.727], ["O", 0.1341, 0.763, 0.5154], ["O", 0.6454, 0.6062, 0.5762], ["Sc", 0.6654, 0.3618, 0.1919], ["O", 0.0766, 0.4064, 0.0664], ["O", 0.4419, 0.2164, 0.6191], ["O", 0.665, 0.8016, 0.3931], ["O", 0.2519, 0.8844, 0.0037], ["O", 0.7411, 0.8775, 0.0116], ["O", 0.8822, 0.1454, 0.7107], ["O", 0.9834, 0.2879, 0.2817], ["Sc", 0.1999, 0.2511, 0.0911], ["O", 0.5039, 0.2689, 0.1974], ["O", 0.8663, 0.7843, 0.1799], ["O", 0.6865, 0.501, 0.8095], ["O", 0.31, 0.3995, 0.1077], ["Sc", 0.7131, 0.4448, 0.5062], ["Sc", 0.785, 0.7013, 0.5213], ["Sc", 0.4182, 0.403, 0.3045], ["O", 0.5452, 0.0354, 0.1134], ["Sc", 0.2713, 0.836, 0.1774], ["O", 0.3745, 0.6094, 0.8939], ["O", 0.1055, 0.8329, 0.2617], ["O", 0.2626, 0.1232, 0.7204], ["O", 0.5953, 0.6434, 0.0016], ["Sc", 0.5803, 0.2336, 0.4998], ["O", 0.6804, 0.3191, 0.6456], ["Sc", 0.587, 0.3622, 0.7941], ["Sc", 0.2521, 0.9788, 0.8503], ["O", 0.378, 0.7066, 0.4495], ["O", 0.0376, 0.5937, 0.2689], ["O", 0.1475, 0.5592, 0.8361], ["O", 0.8364, 0.6494, 0.9565], ["Sc", 0.2918, 0.8124, 0.5861], ["Al", 0.7048, 0.7375, 0.9719], ["O", 0.8258, 0.4356, 0.1472], ["Sc", 0.4787, 0.8242, 0.3659], ["Sc", 0.9227, 0.2846, 0.0929], ["Al", 0.7816, 0.8541, 0.306], ["O", 0.8438, 0.2836, 0.9206], ["O", 0.3487, 0.1596, 0.0339], ["O", 0.4354, 0.9267, 0.5427], ["Sc", 0.0569, 0.9152, 0.436], ["Sc", 0.5028, 0.0731, 0.9412], ["O", 0.9162, 0.0335, 0.0542], ["Sc", 0.1868, 0.5951, 0.463], ["O", 0.2792, 0.5631, 0.6168], ["O", 0.4418, 0.754, 0.2006], ["O", 0.2476, 0.6643, 0.0965], ["Sc", 0.9367, 0.1051, 0.8906], ["Sc", 0.2197, 0.7204, 0.9171], ["O", 0.0524, 0.2976, 0.7095], ["O", 0.4658, 0.4811, 0.7281], ["Al", 0.0452, 0.3521, 0.5581], ["O", 0.4763, 0.2355, 0.8594], ["O", 0.9276, 0.4611, 0.8322], ["O", 0.4367, 0.964, 0.8198], ["Sc", 0.4615, 0.5777, 0.5571], ["Al", 0.7294, 0.929, 0.8427], ["Sc", 0.4129, 0.1034, 0.2234], ["Al", 0.0925, 0.1867, 0.3459], ["Sc", 0.0185, 0.857, 0.7266], ["Sc", 0.4478, 0.6149, 0.098], ["O", 0.2745, 0.365, 0.8089], ["O", 0.0703, 0.4714, 0.4721], ["O", 0.6486, 0.7896, 0.825], ["Sc", 0.9597, 0.6279, 0.8207], ["Sc", 0.7267, 0.0483, 0.0987], ["O", 0.7631, 0.9996, 0.2723], ["O", 0.07, 0.2058, 0.9749], ["Sc", 0.5443, 0.628, 0.8121], ["O", 0.1937, 0.9881, 0.5358], ["O", 0.453, 0.153, 0.397], ["O", 0.1293, 0.2277, 0.4979], ["O", 0.6788, 0.0667, 0.9077], ["Al", 0.3034, 0.5143, 0.7723], ["Sc", 0.5349, 0.8793, 0.6917], ["O", 0.525, 0.4972, 0.2116], ["O", 0.8861, 0.3666, 0.5485], ["O", 0.2202, 0.1797, 0.2533], ["Sc", 0.0931, 0.3864, 0.8721], ["O", 0.513, 0.4207, 0.4656], ["O", 0.216, 0.8284, 0.7579], ["Sc", 0.086, 0.1126, 0.6467], ["Sc", 0.1788, 0.5234, 0.1619], ["O", 0.8859, 0.9265, 0.8407], ["O", 0.7078, 0.3162, 0.3708], ["O", 0.7342, 0.1166, 0.4962], ["O", 0.6999, 0.9557, 0.6804], ["O", 0.8141, 0.5604, 0.415]]}, "run_times": ["r²SCAN and HSE06 on the channel's crystal in our DFT code (4 atoms): 11 s on 16 vCPUs (Intel Xeon).", "melt and quench of the insulator on the channel with PET-MAD, 10 runs (292 atoms): 612 to 1,667 s each on 16 vCPUs (AMD EPYC, Intel Xeon).", "r²SCAN relaxation of the stack in our DFT code, 10 runs (382 atoms): 312 to 623 s each on 16 vCPUs (AMD EPYC, Intel Xeon).", "melt, quench and vibrations of the glass with PET-MAD, on its energy's gradient, 6 runs (110 atoms): 2,398 to 2,670 s each on 4 vCPUs (Intel Xeon).", "r²SCAN relaxation of the glass in our DFT code, 6 runs (110 atoms): 68 to 309 s each on 16 vCPUs (AMD EPYC, Intel Xeon).", "levels of the glass in our DFT code, once with HSE06 and twice with dielectric-dependent PBE0, 6 runs (110 atoms): 219 to 771 s each on 16 vCPUs (AMD EPYC, Intel Xeon)."]}